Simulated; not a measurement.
{"formula": "Y2MgZrO6", "space_group": "P2_1/c", "property": "lattice thermal conductivity", "of": {"temperature_K": 600}, "method": {"name": "the phonons' Boltzmann equation with three-phonon, four-phonon and isotope scattering, and wave-like tunnelling between branches, on forces from r²SCAN", "program": "The DFT code, phono3py 4.13 and FourPhonon 1.3, with our own scripts for the force constants", "known_error": "In our test of r²SCAN near 300 K on 7 crystals with such strongly damped phonons, it was typically a factor of 1.4 from the measured value, and mostly too low."}, "notes": ["The crystal is taken as perfectly ordered, and any mixing of its elements on one kind of site, as in a solid solution, would usually lower the conductivity, and greatly if their masses differ widely.", "The conductivity is a mean over directions, for the perfect lattice as it is at 0 K, whether or not that survives to this temperature.", "The force constants were fitted to the forces in 70 randomly displaced supercells, with Born charges found by perturbation theory with r²SCAN.", "The strongest bonds set the cubic forces' share, which says little of a loosely held atom.", "The carriers' medians are weighted by the heat that each mode carries, and that of the free path needn't be the product of the other two. These medians follow whichever modes still carry the heat, so more scattering can raise them.", "Branches are counted from the lowest at each wavevector.", "The phonons' mesh has 315 wavevectors, and a listed mode's share of the heat is that of all its equivalent wavevectors together. The modes nearest Γ also stand for the longer waves that the mesh misses, so their shares, and those of the lowest frequencies, depend on the mesh. The four-phonon rates are sampled at random, so the lifetime and share of a mode that is scattered mostly that way can be far off.", "Tunnelling between branches is in the conductivity, and is left out of the shares of the heat and of the medians.", "An element's sites are numbered in the order in which the structure lists them.", "Wavevectors q are in the reciprocal axes of the conventional cell.", "The remaining notes are on the crystal's structure and ground state.", "The gap in r²SCAN is typically 20 to 30% too narrow, by our tests."], "caution": "Some of these results are doubtful; see the notes after them.", "structure": {"cell": {"a": 5.408, "b": 5.687, "c": 9.517, "beta": 123.51}, "sites": [["Y", "4e", 0.2239, 0.0629, 0.7464], ["Mg", "2a", 0, 0, 0], ["Zr", "2d", 0.5, 0, 0.5], ["O", "4e", 0.1273, 0.1948, 0.4361], ["O", "4e", 0.2343, 0.6977, 0.4281], ["O", "4e", 0.3825, 0.0566, 0.252]], "relaxed_in": "r²SCAN", "starting_structure": "a guess, made by putting other elements into a known structure and scaling its cell"}, "values": {"conductivity_W_per_m_K": 2.0, "conductivity_by_axis_W_per_m_K": {"a": 2.0, "b": 2.0, "c": 1.9}, "principal_conductivities_W_per_m_K": [1.9, 2.0, 2.0], "isotopically_pure_conductivity_W_per_m_K": 2.0, "conductivity_in_100_nm_grains_W_per_m_K": 1.8, "conductivity_by_axis_within_one_100_nm_grain_W_per_m_K": {"a": 1.8, "b": 1.8, "c": 1.8}, "frequency_below_which_heat_is_carried_in_100_nm_grains_cm-1": {"50%": 74, "90%": 344}, "percent_of_heat_by_the_lowest_three_branches_in_100_nm_grains": 66, "lattice_thermal_diffusivity_mm2_per_s": 0.62, "isochoric_heat_capacity_MJ_per_m3_K": 3.18, "heat_carriers": {"median_free_path_nm": 10, "median_speed_km_per_s": 3.4, "median_lifetime_ps": 2.8, "percent_of_heat_capacity_that_carries_half_the_heat": 0.34}, "frequency_below_which_heat_is_carried_cm-1": {"50%": 64, "90%": 302}, "percent_of_heat_by_frequency_cm-1": {"0 to 50": 30, "50 to 100": 43, "100 to 150": 7, "150 to 200": 5, "200 to 250": 3, "250 to 300": 2, "300 to 350": 2, "350 to 400": 2, "400 to 450": 1, "over 450": 5}, "percent_of_heat_by_branch": {"1": 18, "2": 26, "3": 27, "4": 3, "5": 2, "6": 1, "7 to 60": 23}, "modes_that_carry_the_most_heat": [{"branch": 3, "at": "q = (0, 1/7, 0)", "equivalent_wavevectors": 2, "frequency_cm-1": 64, "speed_km_per_s": 7.3, "lifetime_ps": 7.2, "percent_of_heat": 6.9}, {"branch": 3, "at": "q = (1/9, 0, −1/5)", "equivalent_wavevectors": 2, "frequency_cm-1": 56, "speed_km_per_s": 6.9, "lifetime_ps": 5.5, "percent_of_heat": 3.9}, {"branch": 2, "at": "q = (0, 1/7, 0)", "equivalent_wavevectors": 2, "frequency_cm-1": 37, "speed_km_per_s": 4.2, "lifetime_ps": 11, "percent_of_heat": 3.5}, {"branch": 3, "at": "q = (0, 1/7, 1/5)", "equivalent_wavevectors": 4, "frequency_cm-1": 85, "speed_km_per_s": 5.7, "lifetime_ps": 3.6, "percent_of_heat": 3.3}, {"branch": 3, "at": "q = (1/9, 0, 0)", "equivalent_wavevectors": 2, "frequency_cm-1": 55, "speed_km_per_s": 6.4, "lifetime_ps": 5.1, "percent_of_heat": 3.3}, {"branch": 2, "at": "q = (0, 0, 1/5)", "equivalent_wavevectors": 2, "frequency_cm-1": 37, "speed_km_per_s": 4.2, "lifetime_ps": 12, "percent_of_heat": 3.3}, {"branch": 2, "at": "q = (1/9, 1/7, −1/5)", "equivalent_wavevectors": 4, "frequency_cm-1": 47, "speed_km_per_s": 3.9, "lifetime_ps": 7.6, "percent_of_heat": 3.2}, {"branch": 1, "at": "q = (1/9, 0, −1/5)", "equivalent_wavevectors": 2, "frequency_cm-1": 29, "speed_km_per_s": 3.7, "lifetime_ps": 14, "percent_of_heat": 2.8}], "heat_capacity_weighted_anharmonic_linewidth_percent_of_frequency": 6.9, "cubic_forces_at_classical_thermal_displacements_percent_of_harmonic": 20, "four_phonon_percent_of_heat_carrying_phonons_scattering": 18, "tunnelling_percent_of_conductivity": 39}, "ground_state": {"method": "r²SCAN", "program": "dft", "energy_above_hull_meV_per_atom": 51, "magnetic_order": "none"}, "notes_on_the_results": {"notes": ["The direction of the lowest principal value lies 5° from the normal to a and b.", "The conductivity would be 15% higher without four-phonon scattering, and unchanged in the relaxation-time approximation.", "Our own correction for the longest sound waves, which phono3py's mesh samples poorly, gives 12% of the conductivity.", "The grains' walls are taken to scatter every phonon. The conductivity in grains includes 0.77 W/(m K) of tunnelling, which was calculated again with the walls' scattering added to the modes' widths. The values by axis within one grain include tunnelling.", "Tunnelling isn't calculated again for the mean values without four-phonon scattering and with one isotope of each element, but is held at 0.76 W/(m K).", "By the fitted force constants, the lowest optical mode at Γ is 91 cm⁻¹, with 43% of its kinetic energy on Y, 28% on O (18% on O1) and 28% on Zr; and the lowest mode of the waves that double the cell, at q = (1/2, 1/2, 1/2), is 48 cm⁻¹, with 58% of its kinetic energy on Y, 23% on O (11% on O1 and 11% on O2) and 17% on Zr. A mode can be low because its atoms are heavy, so these shares needn't show which atom is held most loosely.", "At 600 K its phonons are strongly damped. Heat then also shifts their frequencies, which is left out, and can change the value by a third or more.", "A separate calculation of its harmonic spectrum, by frozen waves, found no imaginary mode at its own wavevectors."]}, "run_times": {"this_property": ["Drawing of randomly displaced supercells: 2 s on 4 vCPUs (Intel Xeon).", "r²SCAN single point, 68 runs: from 8 s (80 atoms, 4 k-points) to 20 s (100 atoms, 6 k-points) on 16 vCPUs (AMD EPYC), summing to 14 min.", "r²SCAN single point, 6 runs (60 atoms, 6 k-points): 16 to 22 s each on 4 vCPUs (AMD EPYC), summing to 1.9 min.", "r²SCAN DFPT permittivity and Born charges with their ground state (20 atoms, 36 k-points, further k-points of its own for the field's response): 14 s on 16 vCPUs (AMD EPYC).", "phono3py and FourPhonon, phonon Boltzmann transport with three-phonon scattering and randomly sampled four-phonon processes, after a fit of force constants to given forces (20 atoms, 315 three-phonon q-points): 8.3 min on 16 vCPUs (AMD EPYC).", "Together these used 6.2 vCPU-hours."]}}